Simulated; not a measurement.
{"formula": "Bi3AlO6", "space_group": "Cmc2_1", "property": "Pockels effect", "method": {"name": "r²SCAN perturbation theory for χ⁽²⁾, the Raman tensors, the Born charges and the vibrations at Γ, in a clamped cell at 0 K and at low optical frequency", "program": "The DFT code, with our own scripts for combining those by Veithen, Gonze and Ghosez's formula", "known_error": "In our tests of χ⁽²⁾, from which the electrons' part follows, on 17 crystals with gaps over 1.5 eV in r²SCAN, a main entry was typically 15% from the one measured with infrared light and at worst 3 times it, in NaNO₂, and small entries were far rougher."}, "notes": ["The electrons' response keeps r²SCAN's own gap, which is about 3.1 eV on its k-mesh, though a mesh can miss the band edges. The electrons' part of r doesn't rest on the vibrations, and is given for its own best directions.", "Where a cation has a lone pair, as Pb, Bi and Sn can, r²SCAN can greatly overstate the polar distortion, as it did in PbTiO₃ and Sn₂P₂S₆.", "The tests that give the known error had no compound of Bi.", "The values leave out spin–orbit coupling.", "The remaining notes are on the crystal's structure and ground state.", "With spin–orbit coupling a gap in r²SCAN is usually too narrow, so it needn't be nearer the real one than the gap without."], "caution": "Some of these results are doubtful; see the notes after them.", "values": {"largest_r_pm_per_V": null, "largest_n3r_pm_per_V": null, "largest_n3r_over_the_permittivity_along_the_field_pm_per_V": null, "largest_electrons_part_pm_per_V": 0.84, "refractive_indices_for_light_polarised": {"along a": 2.385, "along b": 2.344, "along c": 2.345}}, "structure": {"cell": {"a": 9.379, "b": 11.699, "c": 5.453}, "sites": [["Bi", "4a", 0, 0.1037, 0], ["Bi", "8b", 0.1919, 0.3851, -0.0128], ["Al", "4a", 0, 0.3031, 0.5456], ["O", "4a", 0, 0.2757, 0.2301], ["O", "4a", 0, 0.4387, 0.6906], ["O", "8b", 0.1574, 0.246, 0.6874], ["O", "8b", 0.1538, 0.028, 0.2507]], "relaxed_in": "r²SCAN", "starting_structure": "a calculated one from the Alexandria database"}, "ground_state": {"method": "r²SCAN", "program": "dft", "energy_above_hull_meV_per_atom": 85, "magnetic_order": "none"}, "notes_on_the_results": {"notes": ["No r is given. A vibration at Γ is imaginary, at 121i cm⁻¹, so in r²SCAN the crystal would distort, unless zero-point motion or heat holds it. The ions' response is given only at a minimum. That vibration's kinetic energy is 79% O and 17% Bi. Moving the atoms along the vibration at 121i cm⁻¹ would lower the space group to Cc.", "The remaining notes are on the crystal's structure and ground state.", "Without spin–orbit coupling, a wide gap in r²SCAN of an oxide of Bi is typically within about 10% of the measured edge of absorption."]}, "run_times": {"this_property": ["r²SCAN DFPT Raman tensors and χ⁽²⁾ with their ground state (20 atoms, 3×3×3 k-mesh, 36-point k-mesh for the density and further k-points of its own for the field's response): 2.6 min on 16 vCPUs (AMD EPYC).", "r²SCAN DFPT Γ-point phonons, permittivity and Born charges with their ground state (20 atoms, 32 k-points, further k-points of its own for the field's response): 60 s on 16 vCPUs (AMD EPYC).", "Together these used 58 vCPU-minutes."]}}